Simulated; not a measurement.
{"formula": "EuSc2Se4", "space_group": "Pnma", "property": "magnetic ordering temperature, exchange couplings and magnons", "method": {"name": "r²SCAN+U (U = 5.4 eV on Eu) linear response, with a classical Monte Carlo", "program": "The DFT code and UppASD 6.0.2", "known_error": "It gave 0.5 to 2.9 times the measured one, and came within a quarter for none."}, "notes": ["These values belong to the calculated collinear order, which may well not be the real one, and another order would have others.", "The spins are turned slightly, with all the electrons free to relax, and the energy is mapped on E = −Σ J e·e over pairs of unit vectors, so a positive J favours parallel spins.", "The magnons are from linear spin-wave theory without anisotropy.", "The Curie–Weiss temperature is much rougher than an ordering temperature, and can have the wrong sign where couplings compete.", "A coupling's neighbours are the number of such pairs that an atom of its first site has, on average.", "With the same couplings, quantum spins S would have mean-field and Curie–Weiss temperatures (S + 1)/S times as large as these classical ones.", "The model leaves out the spins' dipolar energy, which matters where they order at a few kelvin.", "With a U the couplings and magnons may still be too strong. Classical spins order too low, which can hide that in the temperature.", "The remaining notes are on the crystal's structure and ground state.", "r²SCAN can make the volume of a compound of divalent Eu 5% too small.", "r²SCAN puts europium's filled 4f states too high, so the real gap may be much wider than r²SCAN's.", "r²SCAN can choose the wrong magnetic order, or give one to a crystal that really has none."], "caution": "The crystal's structure or ground state is in some doubt; see the notes after the results.", "structure": {"cell": {"a": 12.142, "b": 3.938, "c": 14.238}, "sites": [["Eu", "4c", 0.2385, 0.25, 0.1688], ["Sc", "4c", 0.0565, 0.25, 0.3889], ["Sc", "4c", 0.0834, 0.25, 0.9037], ["Se", "4c", 0.0916, 0.25, 0.5747], ["Se", "4c", 0.2973, 0.25, 0.8366], ["Se", "4c", 0.3749, 0.25, 0.5308], ["Se", "4c", 0.4696, 0.25, 0.2851]], "relaxed_in": "r²SCAN", "starting_structure": "a calculated one from the Materials Project"}, "values": {"neel_temperature_K": 7.5, "mean_field_temperature_K": 14, "curie_weiss_temperature_K": 7.6, "model_keeps_the_order": true, "magnon_bandwidth_meV": 1.7, "fastest_magnon_speed_km_per_s": 0.25, "slowest_magnon_speed_km_per_s": 0.12, "mean_spins_with_what_they_induce_μB": {"Eu": 7.0}, "chief_couplings": [{"pair": "Eu–Eu", "distance_Å": 3.94, "neighbours": 2, "spins": "parallel", "J_meV": 1.29}, {"pair": "Eu–Eu", "distance_Å": 6.5, "neighbours": 2, "spins": "opposed", "J_meV": -0.34}, {"pair": "Eu–Eu", "distance_Å": 7.39, "neighbours": 4, "spins": "parallel", "J_meV": 0.03}]}, "ground_state": {"method": "r²SCAN", "program": "dft", "energy_above_hull_meV_per_atom": 0, "magnetic_order": "antiferromagnetic", "kind_of_order_is_decided_in_this_method": false}, "notes_on_the_results": {"notes": ["Europium's couplings are weak, so they can be sensitive to the PAW data, to the U, and to the orbitals on which that acts, which here are orthogonalised pseudo-atomic ones.", "In this calculation it is an insulator.", "All of one atom's couplings add up to: Eu +3.50 meV. In such a sum each counts as positive where it favours this order. The model fades them out between 7 and 14 Å, and each sum is of the faded ones, though the chief couplings are given whole. In the model, parallel spins lie 0.76 meV per spin above this order, with the structure held.", "In the model this order is stable against every small turn, so no spiral, canting or other order lies lower.", "The response is on a k-mesh of 32 points, with a smearing of 0.05 eV.", "The remaining notes are on the crystal's structure and ground state.", "The magnetic order is undecided, since the lowest states are too close to rank with confidence."]}, "run_times": {"this_property": ["r²SCAN+U single point (28 atoms, 24 k-points, spin-polarised, light settings): 29 s on 16 vCPUs (Intel Xeon).", "r²SCAN+U single point with exchange couplings (28 atoms, 32 k-points, spin-polarised): 17 min on 16 vCPUs (Intel Xeon).", "UppASD, classical Heisenberg Monte Carlo temperature scan with the model's ground state and spin waves (4 spins and 136 couplings per cell, supercells of some thousands of spins): 80 s on 2 vCPUs (Intel Xeon).", "Together these used 4.7 vCPU-hours."]}}